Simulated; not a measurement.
{"formula": "KNbBr6", "space_group": "F-43m", "property": "electric field gradients and quadrupole couplings", "method": {"name": "r²SCAN+rVV10", "program": "dft", "known_error": "In our tests on 74 crystals, 83 quadrupole couplings of various elements lay typically 10% from the measured ones, and within 25% four times in five, though small ones can be far off."}, "notes": ["The gradients are for atoms at rest. Vzz is the tensor's principal value of largest size. A coupling is the size of eQVzz/h, for the isotope's tabulated quadrupole moment Q (Stone, IAEA, INDC(NDS)-0833, 2021).", "The remaining notes are on the crystal's structure and ground state.", "The gap of a halide in r²SCAN+rVV10 is typically 25 to 35% too narrow, by our tests."], "caution": "The crystal's structure or ground state is in some doubt; see the notes after the results.", "structure": {"cell": {"a": 10.338}, "sites": [["K", "4a", 0, 0, 0], ["Nb", "4c", 0.25, 0.25, 0.25], ["Br", "24g", 0.0058, 0.25, 0.25]], "relaxed_in": "r²SCAN+rVV10", "starting_structure": "a calculated one, made by putting other elements into a structure from the Materials Project or the Crystallography Open Database and relaxing it with the learned potential PET-OMat"}, "values": {"sites": {"K": {"Vzz_1e21_V_per_m2": 0.0}, "Nb": {"Vzz_1e21_V_per_m2": 0.0}, "Br": {"Vzz_1e21_V_per_m2": 17.4, "asymmetry": 0.38, "Vzz_axis": "along ⟨100⟩ (towards a neighbouring Nb)", "isotope": "79Br", "quadrupole_coupling_size_MHz": 130, "highest_NQR_line_MHz": 66.3}}}, "ground_state": {"method": "r²SCAN+rVV10", "program": "dft", "energy_above_hull_meV_per_atom": 28, "magnetic_order": "none"}, "notes_on_the_results": {"notes": ["By Löwdin's projections, Br's p orbital along the axis of Vzz holds 1.67 electrons, and the two across it 1.83 each on average. These counts move charge from anions to cations, so they compare only between sites with like neighbours, and to about 0.03 electron. In our tests an imbalance of under 0.2 electron followed the gradient poorly.", "The remaining notes are on the crystal's structure and ground state.", "The crystal's relaxation began in space group R3m with 8 atoms in the primitive cell, and ended within 0.03 Å of the higher symmetry of space group F-43m.", "The crystal lies 28 meV per atom above another structure of this formula, one built by analogy with a form of TlNbBr₆, in space group C2/c."]}, "run_times": {"this_property": ["r²SCAN+rVV10 single point with electric field gradients (8 atoms, 5×5×5 k-mesh): 21 s on 4 vCPUs (Intel Xeon).", "r²SCAN+rVV10 single point (8 atoms, 5×5×5 k-mesh): 28 s on 4 vCPUs (Intel Xeon).", "Together these used 3.3 vCPU-minutes."]}}